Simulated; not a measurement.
{"series": "A free film of rutile (P4₂/mnm) SnO2 with (110) faces, 4 layers of cations thick, in a 2×1 cell, at its crystal's own lattice, with n × (NH3 taken up) on each face of the cell", "what_changes": "the number n", "about": "These values are gathered from the members' own records, and the series may have further members that aren't given here. A pair of members is compared in the methods that have both. The methods disagree on it if two put it in opposite orders, each by more than any stated margin, and it's otherwise too close to tell if one is within that margin. Signs are counted likewise. A percentage is null where the mean size is within the margin. Agreement between methods doesn't show that they're right.", "quantities": [{"quantity": "the mean surface energy of its two faces, against free NH3 at 0 K, in J/m²", "methods_and_checks": ["Single points, in VASP unless another code is named, on r²SCAN+rVV10 structures that the learned potential PET-MAD searched, at 0 K with static nuclei. One-shot HSE06 is HSE06's energy and levels on r²SCAN+rVV10's orbitals, without self-consistency. r²SCAN+rVV10's adsorption energies of water, with no vibrations, against 10 heats measured on oxides' powders: 39% off on average (our mark is 25%), and 10 are too large in size; the changes between them are 59% off (mark 50%), and 26 of 33 go the right way. This missed our marks. r²SCAN+rVV10's adsorption energies of water and ammonia, with no vibrations, against 6 from thermal desorption off single faces of TiO2 and MgO: 24% off on average (our mark is 25%), and 5 are too large in size; the changes between them are 40% off (mark 50%), and 6 of 6 go the right way. This met our marks. r²SCAN+rVV10's surface energies with water, against 7 measured on powders: 62% off on average (our mark is 25%), and 0 are too large in size; the changes between them are 92% off (mark 50%), and 13 of 17 go the right way. This missed our marks. A search with twice the effort, from another seed, found a lower form, by over 0.02 J/m², in 3 of 34 films with an ending or moved ions that keep their phase. The largest gain was 0.09 J/m², or 8% of their mean surface energy. The records give the forms so found, but a film with no such start may have missed as much."], "members": [{"member": "n = 1", "r²SCAN+rVV10": 0.826, "r²SCAN": 0.679, "PBEsol": 0.524, "LDA": 0.596, "one-shot HSE06": 0.639}, {"member": "n = 2", "r²SCAN+rVV10": 0.156, "r²SCAN": 0.086, "PBEsol": -0.043, "LDA": -0.146, "one-shot HSE06": 0.086}], "agreement": {"margin": 0.02, "all methods": {"on_each_member's_sign": {"agree": 1, "disagree": 1}, "on_each_pair's_order": {"agree": 1, "disagree": 0}}, "r²SCAN against r²SCAN+rVV10": {"on_each_member's_sign": {"agree": 2, "disagree": 0}, "on_each_pair's_order": {"agree": 1, "disagree": 0}, "mean_difference": -0.108, "mean_absolute_difference_as_percent_of_the_mean_size": 22.1, "mean_absolute_difference_in_changes_between_members_as_percent_of_their_mean_size": 11.5}, "PBEsol against r²SCAN+rVV10": {"on_each_member's_sign": {"agree": 1, "disagree": 1}, "on_each_pair's_order": {"agree": 1, "disagree": 0}, "mean_difference": -0.25, "mean_absolute_difference_as_percent_of_the_mean_size": 51.0, "mean_absolute_difference_in_changes_between_members_as_percent_of_their_mean_size": 15.4}, "LDA against r²SCAN+rVV10": {"on_each_member's_sign": {"agree": 1, "disagree": 1}, "on_each_pair's_order": {"agree": 1, "disagree": 0}, "mean_difference": -0.266, "mean_absolute_difference_as_percent_of_the_mean_size": 54.2, "mean_absolute_difference_in_changes_between_members_as_percent_of_their_mean_size": 10.7}, "one-shot HSE06 against r²SCAN+rVV10": {"on_each_member's_sign": {"agree": 2, "disagree": 0}, "on_each_pair's_order": {"agree": 1, "disagree": 0}, "mean_difference": -0.128, "mean_absolute_difference_as_percent_of_the_mean_size": 26.2, "mean_absolute_difference_in_changes_between_members_as_percent_of_their_mean_size": 17.5}}}, {"quantity": "the film's energy over the compound's usual crystal, against free NH3 at 0 K, in meV per cation", "methods_and_checks": ["Single points, in VASP unless another code is named, on r²SCAN+rVV10 structures that the learned potential PET-MAD searched, at 0 K with static nuclei. One-shot HSE06 is HSE06's energy and levels on r²SCAN+rVV10's orbitals, without self-consistency. r²SCAN+rVV10's adsorption energies of water, with no vibrations, against 10 heats measured on oxides' powders: 39% off on average (our mark is 25%), and 10 are too large in size; the changes between them are 59% off (mark 50%), and 26 of 33 go the right way. This missed our marks. r²SCAN+rVV10's adsorption energies of water and ammonia, with no vibrations, against 6 from thermal desorption off single faces of TiO2 and MgO: 24% off on average (our mark is 25%), and 5 are too large in size; the changes between them are 40% off (mark 50%), and 6 of 6 go the right way. This met our marks. r²SCAN+rVV10's surface energies with water, against 7 measured on powders: 62% off on average (our mark is 25%), and 0 are too large in size; the changes between them are 92% off (mark 50%), and 13 of 17 go the right way. This missed our marks. A search with twice the effort, from another seed, found a lower form, by over 0.02 J/m², in 3 of 34 films with an ending or moved ions that keep their phase. The largest gain was 0.09 J/m², or 8% of their mean surface energy. The records give the forms so found, but a film with no such start may have missed as much."], "members": [{"member": "n = 1", "r²SCAN+rVV10": 277.0, "r²SCAN": 227.5, "PBEsol": 175.7, "LDA": 199.7, "one-shot HSE06": 214.3}, {"member": "n = 2", "r²SCAN+rVV10": 52.4, "r²SCAN": 28.8, "PBEsol": -14.3, "LDA": -49.0, "one-shot HSE06": 28.7}], "agreement": {"margin": 3.0, "all methods": {"on_each_member's_sign": {"agree": 1, "disagree": 1}, "on_each_pair's_order": {"agree": 1, "disagree": 0}}, "r²SCAN against r²SCAN+rVV10": {"on_each_member's_sign": {"agree": 2, "disagree": 0}, "on_each_pair's_order": {"agree": 1, "disagree": 0}, "mean_difference": -36.5, "mean_absolute_difference_as_percent_of_the_mean_size": 22.2, "mean_absolute_difference_in_changes_between_members_as_percent_of_their_mean_size": 11.5}, "PBEsol against r²SCAN+rVV10": {"on_each_member's_sign": {"agree": 1, "disagree": 1}, "on_each_pair's_order": {"agree": 1, "disagree": 0}, "mean_difference": -84.0, "mean_absolute_difference_as_percent_of_the_mean_size": 51.0, "mean_absolute_difference_in_changes_between_members_as_percent_of_their_mean_size": 15.4}, "LDA against r²SCAN+rVV10": {"on_each_member's_sign": {"agree": 1, "disagree": 1}, "on_each_pair's_order": {"agree": 1, "disagree": 0}, "mean_difference": -89.4, "mean_absolute_difference_as_percent_of_the_mean_size": 54.3, "mean_absolute_difference_in_changes_between_members_as_percent_of_their_mean_size": 10.7}, "one-shot HSE06 against r²SCAN+rVV10": {"on_each_member's_sign": {"agree": 2, "disagree": 0}, "on_each_pair's_order": {"agree": 1, "disagree": 0}, "mean_difference": -43.2, "mean_absolute_difference_as_percent_of_the_mean_size": 26.2, "mean_absolute_difference_in_changes_between_members_as_percent_of_their_mean_size": 17.4}}}, {"quantity": "the film's gap, in eV", "methods_and_checks": ["Single points, in VASP unless another code is named, on r²SCAN+rVV10 structures that the learned potential PET-MAD searched, at 0 K with static nuclei. One-shot HSE06 is HSE06's energy and levels on r²SCAN+rVV10's orbitals, without self-consistency. The crystals' ionisation energies in HSE06, one-shot or self-consistent, against 9 from photoemission on oxides and GaN: 7% off on average (our mark is 10%), and 3 are too large in size; the changes between them are 71% off (mark 50%), and 24 of 27 go the right way. This missed our marks. A search with twice the effort, from another seed, found a lower form, by over 0.02 J/m², in 3 of 34 films with an ending or moved ions that keep their phase. The largest gain was 0.09 J/m², or 8% of their mean surface energy. The records give the forms so found, but a film with no such start may have missed as much. With hydrogen on the faces, the levels depend on which of several nearly tied arrangements is lowest. In 33 of our first 94 watered films with several forms, those within 0.1 eV of each other differed by over 0.5 eV in the vacuum's step, and by up to 1.9 eV, or 30% of an ionisation energy. One-shot gaps are wider than self-consistent ones by 10% in TiO2, 32% in CeO2, and within 5% of them in our other compounds that had both."], "members": [{"member": "n = 1", "r²SCAN+rVV10": 1.68, "one-shot HSE06": 2.74}, {"member": "n = 2", "r²SCAN+rVV10": 2.21, "one-shot HSE06": 3.29}], "agreement": {"margin": 0.05, "one-shot HSE06 against r²SCAN+rVV10": {"on_each_member's_sign": {"agree": 2, "disagree": 0}, "on_each_pair's_order": {"agree": 1, "disagree": 0}, "mean_difference": 1.07, "mean_absolute_difference_as_percent_of_the_mean_size": 55.0, "mean_absolute_difference_in_changes_between_members_as_percent_of_their_mean_size": 3.8}}}, {"quantity": "the crystal's ionisation energy through the film's faces, as their mean, in eV", "methods_and_checks": ["Single points, in VASP unless another code is named, on r²SCAN+rVV10 structures that the learned potential PET-MAD searched, at 0 K with static nuclei. One-shot HSE06 is HSE06's energy and levels on r²SCAN+rVV10's orbitals, without self-consistency. The crystals' ionisation energies in HSE06, one-shot or self-consistent, against 9 from photoemission on oxides and GaN: 7% off on average (our mark is 10%), and 3 are too large in size; the changes between them are 71% off (mark 50%), and 24 of 27 go the right way. This missed our marks. A search with twice the effort, from another seed, found a lower form, by over 0.02 J/m², in 3 of 34 films with an ending or moved ions that keep their phase. The largest gain was 0.09 J/m², or 8% of their mean surface energy. The records give the forms so found, but a film with no such start may have missed as much. With hydrogen on the faces, the levels depend on which of several nearly tied arrangements is lowest. In 33 of our first 94 watered films with several forms, those within 0.1 eV of each other differed by over 0.5 eV in the vacuum's step, and by up to 1.9 eV, or 30% of an ionisation energy. One-shot gaps are wider than self-consistent ones by 10% in TiO2, 32% in CeO2, and within 5% of them in our other compounds that had both."], "members": [{"member": "n = 1", "r²SCAN+rVV10": 6.34, "one-shot HSE06": 7.21}, {"member": "n = 2", "r²SCAN+rVV10": 5.59, "one-shot HSE06": 6.46}], "agreement": {"margin": 0.05, "one-shot HSE06 against r²SCAN+rVV10": {"on_each_member's_sign": {"agree": 2, "disagree": 0}, "on_each_pair's_order": {"agree": 1, "disagree": 0}, "mean_difference": 0.87, "mean_absolute_difference_as_percent_of_the_mean_size": 14.6, "mean_absolute_difference_in_changes_between_members_as_percent_of_their_mean_size": 0.0}}}, {"quantity": "the energy of the change from the bare film, against free NH3 at 0 K, in eV for each (NH3 taken up)", "methods_and_checks": ["Single points, in VASP unless another code is named, on r²SCAN+rVV10 structures that the learned potential PET-MAD searched, at 0 K with static nuclei. One-shot HSE06 is HSE06's energy and levels on r²SCAN+rVV10's orbitals, without self-consistency. r²SCAN+rVV10's adsorption energies of water, with no vibrations, against 10 heats measured on oxides' powders: 39% off on average (our mark is 25%), and 10 are too large in size; the changes between them are 59% off (mark 50%), and 26 of 33 go the right way. This missed our marks. r²SCAN+rVV10's adsorption energies of water and ammonia, with no vibrations, against 6 from thermal desorption off single faces of TiO2 and MgO: 24% off on average (our mark is 25%), and 5 are too large in size; the changes between them are 40% off (mark 50%), and 6 of 6 go the right way. This met our marks. r²SCAN+rVV10's surface energies with water, against 7 measured on powders: 62% off on average (our mark is 25%), and 0 are too large in size; the changes between them are 92% off (mark 50%), and 13 of 17 go the right way. This missed our marks. A search with twice the effort, from another seed, found a lower form, by over 0.02 J/m², in 3 of 34 films with an ending or moved ions that keep their phase. The largest gain was 0.09 J/m², or 8% of their mean surface energy. The records give the forms so found, but a film with no such start may have missed as much."], "members": [{"member": "n = 1", "r²SCAN+rVV10": -1.85, "r²SCAN": -1.677, "PBEsol": -1.643, "LDA": -2.013, "one-shot HSE06": -1.546}, {"member": "n = 2", "r²SCAN+rVV10": -1.824, "r²SCAN": -1.634, "PBEsol": -1.582, "LDA": -2.002, "one-shot HSE06": -1.515}], "agreement": {"margin": 0.03, "all methods": {"on_each_member's_sign": {"agree": 2, "disagree": 0}, "on_each_pair's_order": {"agree": 0, "disagree": 0, "too_close_to_tell": 1}}, "r²SCAN against r²SCAN+rVV10": {"on_each_member's_sign": {"agree": 2, "disagree": 0}, "on_each_pair's_order": {"agree": 0, "disagree": 0, "too_close_to_tell": 1}, "mean_difference": 0.182, "mean_absolute_difference_as_percent_of_the_mean_size": 9.9, "mean_absolute_difference_in_changes_between_members_as_percent_of_their_mean_size": null}, "PBEsol against r²SCAN+rVV10": {"on_each_member's_sign": {"agree": 2, "disagree": 0}, "on_each_pair's_order": {"agree": 0, "disagree": 0, "too_close_to_tell": 1}, "mean_difference": 0.225, "mean_absolute_difference_as_percent_of_the_mean_size": 12.2, "mean_absolute_difference_in_changes_between_members_as_percent_of_their_mean_size": null}, "LDA against r²SCAN+rVV10": {"on_each_member's_sign": {"agree": 2, "disagree": 0}, "on_each_pair's_order": {"agree": 0, "disagree": 0, "too_close_to_tell": 1}, "mean_difference": -0.17, "mean_absolute_difference_as_percent_of_the_mean_size": 9.3, "mean_absolute_difference_in_changes_between_members_as_percent_of_their_mean_size": null}, "one-shot HSE06 against r²SCAN+rVV10": {"on_each_member's_sign": {"agree": 2, "disagree": 0}, "on_each_pair's_order": {"agree": 0, "disagree": 0, "too_close_to_tell": 1}, "mean_difference": 0.307, "mean_absolute_difference_as_percent_of_the_mean_size": 16.7, "mean_absolute_difference_in_changes_between_members_as_percent_of_their_mean_size": null}}}, {"quantity": "the mean surface stress, in N/m", "methods_and_checks": ["Single points, in VASP unless another code is named, on r²SCAN+rVV10 structures that the learned potential PET-MAD searched, at 0 K with static nuclei. One-shot HSE06 is HSE06's energy and levels on r²SCAN+rVV10's orbitals, without self-consistency. It hasn't been checked against measurements. A search with twice the effort, from another seed, found a lower form, by over 0.02 J/m², in 3 of 34 films with an ending or moved ions that keep their phase. The largest gain was 0.09 J/m², or 8% of their mean surface energy. The records give the forms so found, but a film with no such start may have missed as much."], "members": [{"member": "n = 1", "r²SCAN+rVV10": 1.21}, {"member": "n = 2", "r²SCAN+rVV10": -0.08}]}]}